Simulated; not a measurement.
{"formula": "LaEuPt2", "space_group": "Amm2", "property": "magnetic ground state among collinear orders", "method": {"name": "r²SCAN", "program": "dft", "known_error": "On compounds whose moments are Eu's in our tests, it told rightly whether a magnet has a net moment or is an antiferromagnet in 40 of 65, gave a net moment to 25 of the 51 antiferromagnets, and gave moments to all 6 that have no magnetic order. Its competing phases and elements may have used any of our builds. Put on one zero, their energies agreed within 0.13 meV per atom in nine of ten, but about one magnetic run in fifty ended in another state."}, "notes": ["The moments are spins alone, and a site's is that within a sphere whose radius is about 0.4 of its atom's shortest bond.", "A label such as Pt1 counts that element's sites, in the structure's order.", "The values with spin–orbit coupling rest on a further run, with no atom moved and the spins started along c. All the others leave it out.", "The polarisation is averaged over about 0.1 eV.", "Eu's filled 4f levels lie too high, and can add states of one spin at the Fermi level, so the polarisation may be far too large.", "r²SCAN puts Eu's filled 4f levels too high, which narrows the gap of a compound of divalent Eu or closes it, and its volume can be 5% too small. It also binds trivalent Eu too weakly, by about 0.6 eV for each Eu atom beyond its usual error, in our test against measurement.", "r²SCAN can choose the wrong magnetic order in a metal."], "caution": "Some of these results are doubtful; see the notes after them.", "structure": {"cell": {"a": 4.447, "b": 4.02, "c": 11.084}, "sites": [["La", "2a", 0, 0, 0], ["Eu", "2b", 0.5, 0, 0.2756], ["Pt", "2a", 0, 0, 0.7252], ["Pt", "2b", 0.5, 0, 0.552]], "relaxed_in": "r²SCAN", "starting_structure": "a calculated one from the Open Quantum Materials Database"}, "values": {"magnetic_order": "ferromagnetic", "kind_of_order_is_decided_in_this_method": true, "net_moment_μB_per_formula_unit": 7.08, "magnetisation_T": 0.83, "site_moments_μB": {"La": 0.05, "Eu": 6.73, "Pt1": -0.04}, "spin_polarisation_at_fermi_level_percent": 34, "with_spin_orbit": {"sizes_of_spin_moments_μB": {"Eu": 6.67}, "net_spin_moment_μB_per_formula_unit": 7.01}, "without_it_on_the_same_k_points": {"sizes_of_spin_moments_μB": {"Eu": 6.73}, "net_spin_moment_μB_per_formula_unit": 7.08}, "list_of_orders": [{"order": "parallel spins", "energy_meV_per_magnetic_atom": 0}, {"order": "spins opposed in none of the Eu–Eu pairs at 4.02 Å, none at 4.45 Å and all at 5.89 Å", "energy_meV_per_magnetic_atom": 7.3}, {"order": "spins opposed in none of the Eu–Eu pairs at 4.02 Å, half at 4.45 Å and half at 5.89 Å", "energy_meV_per_magnetic_atom": 7.7}, {"order": "spins opposed in all of the Eu–Eu pairs at 4.02 Å, all at 4.45 Å and half at 5.89 Å", "energy_meV_per_magnetic_atom": 9.0}]}, "ground_state": {"method": "r²SCAN", "program": "dft", "energy_above_hull_meV_per_atom": 0}, "notes_on_the_results": {"notes": ["By their coarse meshes of k-points, the list's energies can be several meV off.", "This is the lowest state found from seven collinear starts. The list's distances and energies, per Eu, are from rougher runs with fewer k-points, on the structure relaxed from parallel spins. With the full k-points, and relaxed only where that promised a gain, the best other state lies 5.0 meV per Eu higher. The list leaves out further states, from +11.9 up.", "Spin–orbit coupling takes the ground state's density of states at the Fermi level from 0.72 to 0.87 per eV per atom. So large a change may come from a sharp peak, and is then unreliable."]}}